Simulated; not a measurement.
{"material": "amorphous As₅₀Sn₁₅Sb₅Te₃₀", "nominal_atomic_percent": {"As": 50.0, "Sb": 5.0, "Sn": 15.0, "Te": 30.0}, "how_its_cells_were_made": "A learned potential (a NEP) cooled 6 melts of about 100 atoms (starting temperature 1200 K) at 0.7 K/ps, under 0.3 GPa, and another, PET-MAD, annealed them. VASP, in r²SCAN+rVV10 without spin, then relaxed each glass's atoms and volume at 0 K. The melts were cooled under a load, which was chosen to bring six trial glasses near their measured densities. So fast a quench leaves more disorder than a real glass has, and the composition may really crystallise or unmix.", "cell": "Number 6 of 6. One cell's values scatter about the glass's.", "atoms_in_the_cell": {"As": 51, "Sb": 5, "Sn": 15, "Te": 31}, "structure": {"method": "A learned potential's quench, last relaxed in r²SCAN+rVV10 by our DFT code.", "cubic_cell_side_angstrom": 14.494, "positions_angstrom": {"As": [[2.02, 11.31, 4.01], [1.97, 13.08, 7.49], [6.34, 1.49, 13.04], [5.42, 7.39, 1.61], [14.2, 11.59, 9.5], [3.14, 12.27, 12.88], [1.19, 2.02, 5.57], [0.45, 14.17, 5.87], [10.9, 1.23, 12.03], [14.29, 4.52, 8.18], [3.09, 4.46, 7.97], [3.17, 12.52, 10.44], [6.61, 1.66, 2.67], [9.6, 7.88, 7.41], [8.8, 5.64, 8.1], [7.66, 7.17, 2.65], [2.37, 1.67, 12.82], [8.88, 5.87, 0.95], [12.32, 11.44, 11.17], [6.78, 5.0, 14.47], [11.01, 13.01, 9.71], [1.9, 14.09, 14.2], [6.79, 10.27, 9.09], [6.28, 10.64, 3.5], [10.24, 6.06, 12.16], [6.48, 5.96, 8.55], [1.25, 13.59, 3.57], [6.92, 6.87, 12.77], [12.12, 7.64, 11.47], [12.75, 4.59, 6.26], [7.51, 0.67, 0.54], [1.42, 6.18, 7.31], [9.48, 2.26, 14.44], [10.04, 0.21, 2.84], [11.15, 4.59, 13.87], [11.58, 14.04, 13.76], [12.42, 0.47, 10.21], [4.59, 8.82, 3.37], [13.53, 3.98, 2.94], [1.42, 2.6, 7.93], [13.51, 12.94, 12.72], [1.04, 13.66, 9.72], [4.32, 2.27, 14.24], [13.3, 2.56, 4.98], [5.68, 6.6, 6.34], [13.76, 5.94, 4.4], [9.12, 7.67, 13.73], [4.21, 14.43, 0.59], [12.62, 12.58, 7.86], [7.9, 3.47, 12.94], [5.56, 8.62, 13.9]], "Sb": [[6.62, 4.75, 4.62], [1.23, 7.91, 9.35], [4.38, 12.02, 4.98], [11.69, 10.2, 7.13], [3.36, 7.49, 12.68]], "Sn": [[14.3, 11.08, 0.17], [1.41, 2.59, 2.62], [7.16, 13.81, 10.63], [10.74, 4.26, 9.79], [5.69, 3.37, 8.99], [8.76, 1.57, 6.82], [1.94, 7.29, 4.46], [11.69, 14.05, 5.04], [11.62, 9.93, 2.83], [13.04, 6.52, 0.63], [1.42, 10.22, 7.59], [3.22, 5.47, 0.89], [8.47, 12.64, 1.19], [2.9, 10.24, 1.66], [4.62, 14.17, 7.28]], "Te": [[1.26, 7.68, 1.53], [7.74, 14.21, 4.07], [4.55, 4.75, 11.95], [3.96, 8.25, 10.02], [12.1, 9.19, 14.24], [3.19, 4.66, 3.75], [4.1, 9.83, 6.8], [5.67, 11.67, 1.18], [6.41, 11.02, 11.55], [11.5, 7.06, 3.56], [2.24, 4.48, 10.51], [7.42, 8.57, 5.98], [14.01, 9.9, 5.49], [5.72, 2.42, 6.16], [9.18, 9.28, 9.65], [4.19, 0.6, 3.14], [7.18, 12.7, 7.81], [14.16, 6.34, 12.37], [1.53, 10.21, 12.42], [8.31, 2.2, 9.64], [9.94, 2.82, 2.57], [8.79, 9.47, 1.91], [9.21, 4.47, 5.76], [9.59, 12.49, 12.98], [13.31, 13.37, 2.64], [10.07, 11.44, 5.16], [4.34, 0.4, 10.23], [11.87, 1.96, 8.07], [1.05, 3.48, 14.29], [12.24, 6.76, 8.89], [12.64, 3.27, 12.13]]}}, "density": {"method": "The volume that VASP's r²SCAN+rVV10 gave after the learned potential's quench.", "known_error": "It was about 4% under the measured density in 32 chalcogenide glasses and films.", "g_per_cm3": 5.54}, "thermal_conductivity": {"method": "Calculated by the harmonic theory of Allen and Feldman, in r²SCAN+rVV10 without spin, by our plane-wave PAW DFT code. That relaxed the cell's atoms again at its volume, to 0.003 eV/Å, and found its force constants by perturbation theory, at 300 eV and Γ. They were interpolated to 4×4×4 wavevectors. The long-ranged forces of the Born charges are left out in this cell, where the filled and empty levels at that k-point, which may be a defect's, lie within 0.5 eV, and the levels there are smeared by 0.05 eV. A mode's diffusivity sums its couplings to the others by the heat flux, and we gave that sum's delta function a Gaussian's standard deviation of 0.33 meV, which is four spacings of the lower half of the modes. The modes have Bose–Einstein statistics, and the structure is frozen at every temperature. Anharmonicity, the long free paths of sound waves, any electrons' heat and a film's interfaces are left out.", "known_error": "It usually reads low, and it failed its check on changes. For about 35 chalcogenide glasses and films at room temperature, it gave a median of about 0.75 of the measured value, and 0.6 to 1.15 for eight in ten. Most bulk selenides read about 0.7, as did Ge₂Sb₂Te₅, the best-measured film, while one laboratory's films and two Te-rich glasses mostly read high. It followed the changes among bulk Ge–Ga–Se glasses, but among like tellurides it did worse than assuming none. Other temperatures are unchecked, and many such glasses soften or crystallise below 600 K.", "at_300_k_w_per_m_k": 0.169, "along_x_y_and_z_at_300_k_w_per_m_k": [0.164, 0.18, 0.163], "by_temperature_w_per_m_k": {"100 K": 0.158, "150 K": 0.164, "200 K": 0.167, "250 K": 0.168, "300 K": 0.169, "400 K": 0.169, "500 K": 0.17, "600 K": 0.17}}, "run_times": ["r²SCAN+rVV10 relaxation, perturbation theory and Allen–Feldman sums in our DFT code (102 atoms): 1,066 s on 16 vCPUs (AMD EPYC)."]}